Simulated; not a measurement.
{"material": "amorphous SiO₂/largely crystalline HfO₂ with an oxide layer of 50% Ac and 50% Sn", "family": "dipole layers between amorphous silica and largely crystalline hafnia", "design": {"dopant": "Ac", "codopant": "Sn", "share": 50}, "added_cations_1e14_per_cm2": {"Ac": 3.63, "Sn": 3.63}, "method": "Learned potentials made this structure. NEP89 quenched the two films, and PET-MAD relaxed them, and then, with every mass set to 25 u, melted the middle of the stack at 5000 K, held it at 3200 K for 4.5 ps, cooled it to 1400 K in 9 ps and then to 100 K, and relaxed it. r²SCAN at 500 eV (PAW, Γ point, dipole correction) then relaxed it for up to 12 steps, towards 0.12 eV/Å. Atoms tagged 0 stayed where the potentials put them, and those tagged 2 moved as one body. The undoped stacks' and crystalline oxides' values were calculated beforehand in the DFT code, with the same PAW files. A threshold shift is the vacuum step of a blank, which is the same stack with a layer of HfO₂, less this stack's.", "check_against_measurements": "This method missed its check: for six elements, differences between mean shifts were 0.32 V off, where 0.25 was allowed and predicting no change gives 0.44. That supports a large change's direction, and not its size. The other quantities are unchecked. No measured shift was compared for Ac. No measured shift was compared for Sn.", "limits": "There is no silicon channel, gate metal or fixed charge, and the layer was put at the interface by hand. The potentials have no explicit long-range electrostatics. PET-MAD's energies favour large dipoles more than r²SCAN's do, so it probably exaggerates differences between layers. The slab's free faces can set its gap. The melt's height is fixed by an assumed volume for each oxide, which the added thickness mostly repeats.", "note": "This is one small glass. Its step scatters from glass to glass by 0.6 to 1.2 V, depending on the layer, so only the mean of many is a prediction. A state's shares are as the DFT code divides it among the atoms, and another division would give other shares.", "zero_of_the_shifts": "The blank only adds HfO₂ to HfO₂, which should shift nothing, yet its vacuum step lies 0.26 ± 0.05 V from that of the stack with no layer, for an unknown cause. So the zero of these shifts is unsure by about that much, and those from the blank were mostly more negative than the measured ones.", "threshold_shift_of_all_cells_V": {"mean": -0.503, "standard_error": 0.077, "cells": 111, "mean_from_the_stack_with_no_layer": -0.244}, "r2SCAN": {"vacuum_step_hafnia_less_silica_eV": -0.758, "slab_gap_eV": 1.319, "highest_filled_state_shares": {"Si": 0.05, "O": 0.94, "Hf": 0.0, "Sn": 0.0, "Ac": 0.01}, "lowest_empty_state_shares": {"Si": 0.03, "O": 0.55, "Hf": 0.0, "Sn": 0.4, "Ac": 0.01}, "threshold_shift_V": -1.083, "largest_force_left_eV_per_angstrom": 3.466, "dopants": {"Ac": {"effective_coordination_number": 5.89, "oxygen_bond_angstrom": 2.564, "share_of_its_oxygens_on_Si": 0.38, "share_of_its_oxygens_on_Hf": 0.58}, "Sn": {"effective_coordination_number": 4.67, "oxygen_bond_angstrom": 2.014, "share_of_its_oxygens_on_Si": 0.31, "share_of_its_oxygens_on_Hf": 0.5}}, "Si_O_Si_bridges": 41, "oxygens_on_one_Si": 14, "O_O_bonds": 0}, "structure_from_the_learned_potentials": {"cell_angstrom": [10.5, 10.5, 30.0], "elements": "Si O O O O Si Si O O O Si O Si O O Si Si O Si Si O O O O O O O Si O O Si O O O O O O O Si O Si Si O O Si O Si O O O O Si O O O O Si O O O Si O O Si O O Si O O Si Si Si O O O O Hf O O Hf Hf O O O O O Hf O O O O O Hf O O O Hf O O O O O O Hf O O Hf Hf Hf O O O O O Hf O O Hf Hf Hf O O Hf O O Hf O O O O Hf Hf O O Hf O Hf O Hf Hf O Hf Hf O O Sn O O O Ac O O O Ac O O O O O Sn Sn Ac O Sn O Ac", "tags": "1111101001001000110101010100110100111100100110101001001000011110010110111121112112111211121211222122111121221212211111122222212121221122221222221111111111111111111111", "positions_angstrom": [[0.622, 1.012, 13.13], [7.8, 8.964, 15.497], [3.167, 8.958, 11.021], [8.45, 9.716, 12.965], [1.676, 2.22, 13.02], [1.683, 9.349, 6.073], [9.129, 6.923, 9.778], [3.358, 4.165, 8.668], [4.925, 0.256, 5.83], [8.04, 7.691, 10.591], [9.61, 0.079, 6.257], [5.833, 0.377, 8.297], [4.653, 2.652, 11.042], [0.012, 7.313, 8.949], [5.95, 8.423, 5.501], [5.747, 9.278, 8.567], [7.528, 2.321, 10.073], [4.663, 4.183, 11.569], [7.364, 8.308, 6.345], [6.594, 1.231, 14.846], [2.105, 6.207, 7.916], [5.303, 2.219, 14.985], [8.967, 1.576, 6.079], [2.743, 0.52, 15.168], [4.511, 8.769, 7.622], [5.476, 8.73, 10.033], [7.072, 8.589, 7.928], [4.584, 9.181, 6.027], [7.763, 0.911, 10.907], [4.62, 1.593, 12.299], [1.116, 0.447, 8.378], [6.47, 3.826, 16.991], [8.209, 4.13, 6.769], [3.106, 8.949, 5.35], [6.156, 5.304, 13.88], [0.943, 7.838, 11.381], [5.9, 2.457, 9.99], [5.796, 10.312, 14.731], [8.014, 2.541, 7.001], [8.266, 6.064, 8.669], [8.698, 8.616, 14.14], [0.682, 6.831, 7.544], [0.907, 7.991, 6.466], [1.328, 10.126, 12.53], [6.152, 9.03, 15.641], [1.533, 2.036, 8.363], [8.321, 0.735, 12.406], [8.243, 2.182, 8.573], [1.695, 5.341, 10.489], [2.145, 10.183, 7.384], [6.48, 2.259, 6.593], [1.607, 9.31, 11.135], [10.131, 0.107, 7.814], [10.202, 5.732, 6.888], [7.438, 1.546, 13.508], [7.892, 6.78, 6.176], [8.597, 5.654, 7.12], [3.987, 2.076, 7.403], [8.492, 9.428, 5.937], [9.738, 5.896, 10.963], [0.736, 6.218, 11.48], [3.81, 6.61, 9.72], [8.006, 3.613, 10.87], [5.31, 1.259, 7.034], [0.48, 10.253, 5.379], [3.407, 2.105, 10.105], [3.064, 2.584, 8.601], [1.165, 10.234, 9.867], [4.834, 7.128, 12.021], [2.675, 5.5, 9.236], [4.29, 7.838, 10.691], [6.876, 6.515, 14.634], [2.725, 7.942, 15.632], [7.061, 7.758, 20.642], [1.97, 9.302, 22.837], [5.383, 4.399, 19.348], [1.318, 9.41, 15.245], [8.793, 3.939, 17.986], [8.969, 9.302, 22.835], [0.774, 9.481, 18.998], [3.834, 7.42, 17.253], [3.72, 8.976, 24.65], [8.781, 6.201, 19.052], [0.444, 3.844, 15.529], [0.438, 10.491, 20.964], [1.966, 1.329, 22.635], [7.644, 2.253, 17.919], [1.81, 0.723, 18.826], [3.387, 3.085, 17.41], [5.469, 4.05, 22.835], [8.019, 2.746, 20.193], [8.97, 4.054, 22.839], [9.064, 7.445, 20.532], [6.036, 1.684, 19.03], [3.719, 1.283, 24.59], [0.218, 6.535, 24.6], [3.721, 10.415, 23.119], [9.352, 1.282, 18.453], [7.22, 6.534, 24.595], [1.971, 4.053, 22.834], [0.027, 5.412, 21.007], [2.913, 6.035, 18.607], [7.273, 0.145, 21.046], [6.0, 2.999, 20.636], [0.222, 3.724, 24.649], [9.215, 9.278, 19.561], [5.469, 7.829, 24.225], [0.218, 10.417, 23.12], [7.358, 5.52, 17.78], [7.218, 3.724, 24.651], [3.625, 5.371, 20.985], [0.219, 8.977, 24.648], [8.967, 1.33, 22.639], [1.297, 3.628, 19.009], [5.626, 6.347, 20.442], [6.982, 4.929, 21.094], [5.788, 6.721, 18.388], [9.085, 0.845, 20.452], [2.469, 7.036, 20.378], [8.969, 7.83, 24.226], [8.971, 6.581, 22.641], [3.721, 6.534, 24.597], [5.469, 2.578, 24.225], [5.467, 1.329, 22.639], [0.219, 1.284, 24.592], [2.029, 1.56, 20.594], [7.218, 8.975, 24.65], [4.227, 7.865, 20.616], [5.467, 6.577, 22.642], [0.207, 0.647, 14.647], [8.97, 2.578, 24.225], [1.968, 7.831, 24.229], [0.059, 2.41, 20.817], [0.602, 9.696, 16.997], [0.22, 5.169, 23.126], [5.47, 9.3, 22.833], [3.72, 5.167, 23.124], [7.22, 1.282, 24.596], [9.93, 3.994, 19.804], [7.22, 5.166, 23.124], [1.968, 6.581, 22.644], [1.97, 2.578, 24.221], [7.221, 10.416, 23.122], [3.719, 3.724, 24.649], [1.082, 5.714, 12.979], [3.486, 1.837, 13.87], [3.526, 0.11, 21.026], [0.651, 7.848, 20.275], [5.332, 8.994, 17.047], [6.861, 5.567, 11.464], [7.662, 6.187, 15.997], [9.8, 1.415, 12.308], [4.239, 5.746, 16.156], [3.543, 5.983, 13.722], [2.614, 8.465, 18.637], [5.69, 7.643, 14.88], [7.988, 7.19, 13.616], [3.739, 2.704, 20.475], [7.502, 1.331, 16.163], [4.688, 3.799, 16.122], [3.298, 4.138, 19.133], [0.979, 2.035, 16.815], [10.244, 8.394, 14.475], [10.084, 4.3, 13.856], [3.395, 3.738, 14.55], [5.396, 9.814, 19.773]]}, "structure_after_r2SCAN": {"cell_angstrom": [10.5, 10.5, 30.0], "elements": "Si O O O O Si Si O O O Si O Si O O Si Si O Si Si O O O O O O O Si O O Si O O O O O O O Si O Si Si O O Si O Si O O O O Si O O O O Si O O O Si O O Si O O Si O O Si Si Si O O O O Hf O O Hf Hf O O O O O Hf O O O O O Hf O O O Hf O O O O O O Hf O O Hf Hf Hf O O O O O Hf O O Hf Hf Hf O O Hf O O Hf O O O O Hf Hf O O Hf O Hf O Hf Hf O Hf Hf O O Sn O O O Ac O O O Ac O O O O O Sn Sn Ac O Sn O Ac", "tags": "1111101001001000110101010100110100111100100110101001001000011110010110111121112112111211121211222122111121221212211111122222212121221122221222221111111111111111111111", "positions_angstrom": [[0.904, 1.016, 13.184], [8.108, 9.179, 15.465], [3.142, 8.935, 10.861], [8.961, 9.946, 13.012], [1.929, 2.327, 12.984], [1.683, 9.349, 6.073], [9.093, 6.983, 9.751], [3.358, 4.165, 8.668], [4.925, 0.256, 5.83], [8.066, 7.804, 10.563], [9.61, 0.079, 6.257], [5.833, 0.377, 8.297], [4.74, 2.585, 11.045], [0.012, 7.313, 8.949], [5.95, 8.423, 5.501], [5.747, 9.278, 8.567], [7.684, 2.342, 10.111], [4.743, 4.1, 11.577], [7.364, 8.308, 6.345], [6.919, 1.402, 14.926], [2.105, 6.207, 7.916], [5.65, 2.436, 14.974], [8.967, 1.576, 6.079], [3.073, 0.577, 15.056], [4.511, 8.769, 7.622], [5.487, 8.712, 10.024], [7.072, 8.589, 7.928], [4.584, 9.181, 6.027], [8.14, 0.997, 10.975], [4.722, 1.514, 12.291], [1.116, 0.447, 8.378], [6.892, 3.995, 16.918], [8.209, 4.13, 6.769], [3.106, 8.949, 5.35], [6.398, 5.514, 13.851], [0.971, 7.812, 11.49], [6.047, 2.36, 10.088], [6.097, 10.513, 14.67], [8.014, 2.541, 7.001], [8.266, 6.064, 8.669], [9.059, 8.764, 14.182], [0.682, 6.831, 7.544], [0.907, 7.991, 6.466], [1.457, 10.209, 12.409], [6.453, 9.22, 15.586], [1.533, 2.036, 8.363], [8.616, 0.943, 12.503], [8.243, 2.182, 8.573], [1.638, 5.318, 10.437], [2.145, 10.183, 7.384], [6.48, 2.259, 6.593], [1.609, 9.28, 11.073], [10.131, 0.107, 7.814], [10.202, 5.732, 6.888], [7.721, 1.754, 13.561], [7.892, 6.78, 6.176], [8.597, 5.654, 7.12], [3.987, 2.076, 7.403], [8.492, 9.428, 5.937], [9.683, 5.913, 10.942], [0.678, 6.211, 11.392], [3.834, 6.56, 9.732], [8.138, 3.657, 10.884], [5.31, 1.259, 7.034], [0.48, 10.253, 5.379], [3.496, 2.076, 10.078], [3.064, 2.584, 8.601], [1.105, 10.205, 9.851], [4.81, 7.185, 12.022], [2.675, 5.5, 9.236], [4.295, 7.827, 10.656], [7.164, 6.706, 14.615], [3.052, 8.035, 15.681], [7.432, 8.015, 20.723], [2.425, 9.468, 22.85], [5.88, 4.65, 19.279], [1.657, 9.494, 15.38], [9.115, 4.23, 18.101], [9.424, 9.468, 22.849], [1.207, 9.651, 19.118], [4.236, 7.594, 17.413], [4.176, 9.142, 24.663], [9.044, 6.59, 19.012], [0.04, 3.586, 15.293], [0.894, 10.678, 20.972], [2.421, 1.495, 22.649], [8.046, 2.494, 17.952], [2.243, 0.896, 18.847], [3.82, 3.233, 17.462], [5.924, 4.216, 22.849], [8.461, 2.92, 20.238], [9.425, 4.22, 22.852], [9.419, 7.704, 20.552], [6.472, 1.921, 19.064], [4.174, 1.449, 24.603], [0.673, 6.701, 24.613], [4.176, 10.581, 23.132], [9.803, 1.567, 18.451], [7.675, 6.7, 24.608], [2.426, 4.22, 22.847], [0.538, 5.569, 20.978], [3.263, 6.193, 18.654], [7.734, 0.335, 21.056], [6.439, 3.232, 20.67], [0.677, 3.89, 24.662], [9.645, 9.511, 19.567], [5.924, 7.996, 24.239], [0.674, 10.583, 23.133], [7.642, 5.732, 17.858], [7.673, 3.89, 24.664], [4.074, 5.516, 20.994], [0.674, 9.144, 24.662], [9.422, 1.496, 22.652], [1.694, 3.812, 18.932], [6.017, 6.575, 20.526], [7.414, 5.126, 21.088], [6.062, 7.039, 18.46], [9.52, 1.062, 20.49], [2.833, 7.168, 20.496], [9.424, 7.996, 24.239], [9.426, 6.747, 22.655], [4.176, 6.7, 24.611], [5.924, 2.744, 24.238], [5.922, 1.495, 22.652], [0.674, 1.45, 24.605], [2.548, 1.701, 20.645], [7.673, 9.141, 24.663], [4.576, 8.025, 20.69], [5.922, 6.743, 22.655], [0.547, 0.685, 14.683], [9.425, 2.745, 24.238], [2.424, 7.997, 24.242], [0.544, 2.592, 20.846], [0.996, 9.898, 17.088], [0.675, 5.335, 23.14], [5.926, 9.466, 22.846], [4.175, 5.334, 23.137], [7.675, 1.449, 24.609], [10.372, 4.14, 19.859], [7.675, 5.332, 23.137], [2.423, 6.747, 22.658], [2.425, 2.745, 24.234], [7.676, 10.583, 23.135], [4.174, 3.891, 24.662], [0.974, 5.483, 12.864], [3.906, 1.991, 13.98], [3.942, 0.29, 21.037], [1.035, 8.039, 20.374], [5.647, 9.189, 16.976], [6.824, 5.612, 11.398], [7.814, 6.426, 16.043], [10.08, 1.831, 12.538], [4.659, 5.932, 16.222], [3.781, 6.231, 13.923], [3.0, 8.627, 18.68], [5.986, 7.875, 14.749], [8.332, 7.368, 13.645], [4.216, 2.914, 20.469], [7.789, 1.441, 16.246], [5.07, 3.996, 16.182], [3.721, 4.328, 19.167], [1.368, 2.134, 16.991], [10.6, 8.488, 14.542], [11.01, 3.62, 13.429], [3.547, 3.834, 14.696], [5.811, 10.015, 19.826]]}, "run_times": ["melt and quench of 2 cells with the learned potential PET-MAD, 64 runs (166 atoms): 2,729 to 7,114 s each on 4 vCPUs (AMD EPYC, Intel Xeon).", "r²SCAN relaxation, 127 runs (166 atoms): 375 to 3,554 s each on 16 vCPUs (AMD EPYC, Intel Xeon).", "HSE06 single point, 3 runs (166 atoms): 745 to 1,917 s each on 16 vCPUs (AMD EPYC, Intel Xeon)."]}